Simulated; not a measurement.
{"what": "The least recoil energy that knocks O off a surface, as in sputtering and in the ion step of plasma atomic layer etching", "surface": "bare Ru(0001), then modified (added O: 18 in the cell, or 23.8 per nm²)", "kick": "It's given to the O atom, along the outward normal.", "series": "Other records change the material, its ending, the modifier, its coverage, the kicked atoms or the angle.", "method": "Born–Oppenheimer molecular dynamics in plane-wave PAW DFT, with r²SCAN in VASP, a cutoff of 400 eV and no dipole correction. It has a shifted 2×2 mesh, Gaussian smearing of 0.2 eV, whose free energy it follows, and the PAW files O and Ru.", "search": "The kicked atoms are given one common velocity, and the rest start still, at 0 K. Velocity Verlet moves them on VASP's forces, with no thermostat and a time step that keeps each move under about 0.1 Å. As bonds stretch, the electrons are solved again from spin-polarised starts, and a lower state is taken. A trial near the threshold then goes back to about where that state became the lower. The energy that it still gains is added to the outward motion of the kicked atoms and their ligands. A trial ends once the leading atom has turned back, or has come clear, with whatever it carries, by 2.5 Å more than the covalent radii's sum and at least 4 Å, or by 0.8 Å less once it's over the whole slab and pulled by under 0.2 eV/Å. One that does neither in 1.6 ps or 700 steps, or that nears the slab's next image, counts as not leaving. One that is clear counts as leaving if it has energy to spare. That is its kinetic energy along the normal, less the binding that remains and the numerical drift of the total energy, of which a hot molecule, or one with atoms that weren't kicked, is charged only its rise's share. The binding comes from the slab and the fragment calculated apart, each neutral and as it stands. Kicks are tried until one that takes it off and one that doesn't lie within 6%. That assumes that a stronger kick never does less, which can fail where the atom runs into others or can take them with it. Where that seemed likely, a weaker kick was tried too.", "limits": "This is one site and one direction, and counts only the first flight. What leaves is taken to be neutral, and the electrons stay in their lowest state that was found. Their total spin is free to change, which a real flight may be too quick for, and would then cost more. There are no vibrations, which would spread the threshold, and no spin–orbit coupling, which would lower it for a heavy open-shell atom. It isn't the ion energy at which sputtering begins, since an ion passes on only part of its energy, and that has to be turned outwards.", "check_against_measurements": "Three thresholds in r²SCAN were checked against electron-beam damage. A threshold's largest part is the energy to free an atom, which was checked by 24 elements' cohesive energies, without zero-point or spin–orbit terms. In r²SCAN those are a mean of 0.36 eV (6%) off, and the differences between elements 0.51 eV (25%), of which 94% have the right sign. The three thresholds meet the marks that were set beforehand, but those differences miss theirs, of 20%, so a comparison between elemental solids is rough. Its bonds to other elements weren't checked.", "slab": "Ru₆₀O₁₈, over 76 Å². The slab was cut from the bulk crystal, with 5 atomic layers. The lowest 2 are held at the bulk's places. The modified layer is the lowest, in r²SCAN+rVV10 in our DFT code, of those that learned potentials proposed after 22,365 trial structures. A plasma leaves a layer that is less ordered, and often thicker. Its lattice is r²SCAN+rVV10's, from our DFT code. Its free atoms were relaxed in r²SCAN in VASP, to a largest force of 0.04 eV/Å.", "threshold_in_r²SCAN": {"eV": 6.1, "between_eV": [5.938, 6.265], "found": "as the middle of those two kicks, to within 2.7%", "the_O_leaves_just_above_it_as": "O", "ratio_to_the_frozen_removal_energy": 1.25}, "the_kicked_atoms": {"about": "In r²SCAN, before the kick. Bonds are judged by distance, up to 1.25 times the covalent radii's sum, but none is counted between a compound's cations, and only one for an H on a non-metal. Bader's charges scatter by about 0.1 e between like atoms.", "kicked_mass_Da": 16.0, "depth_of_the_O_under_the_highest_atom_Å": 0.0, "bonds_to_the_rest_Å": {"O–Ru": [1.66]}, "Bader_charges_e": {"the_kicked_O": -0.49, "mean_of_the_atoms_that_hold_it": {"Ru": 1.97}}}, "frozen_removal_energy": {"about": "The energy to take the kicked atoms far away with every atom frozen, theirs and the slab's, as single points on the r²SCAN structure. The slab and the free atoms are each neutral, and each the lowest that a few starting spins led to. The other methods start from r²SCAN's electronic states, and only rVV10 has long-range dispersion. Nothing relaxes, so it's more than a desorption energy.", "eV": {"r²SCAN": 4.87, "r²SCAN+rVV10": 4.95, "PBEsol": 5.94, "RPBE": 5.05}, "the_methods": "agree that it costs energy", "spread_eV": 1.06, "spread_%_of_r²SCAN's": 21.8, "moments_in_r²SCAN_μB": {"free O": 2, "the slab that is left": 2.05}, "note": "The slab that is left has 2.3 μB in PBEsol and 2.5 μB in RPBE."}, "trials_in_r²SCAN": [{"kick_eV": 5.938, "outcome": "the O turned back", "after_fs": 67, "steps_calculated": 40, "highest_rise_Å": 1.89, "gained_by_changes_of_spin_state_eV": 0.06, "drift_of_the_total_energy_%_of_the_kick": 0.5}, {"kick_eV": 6.265, "outcome": "O leaves", "after_fs": 94, "steps_calculated": 51, "highest_rise_Å": 3.01, "kinetic_energy_along_the_normal_eV": 0.2, "binding_that_remains_eV": 0.06, "spare_eV": 0.06, "gained_by_changes_of_spin_state_eV": 0.03, "drift_of_the_total_energy_%_of_the_kick": 1.2}, {"kick_eV": 7.122, "outcome": "O leaves", "after_fs": 56, "steps_calculated": 43, "highest_rise_Å": 3.03, "kinetic_energy_along_the_normal_eV": 1.4, "binding_that_remains_eV": 0.06, "spare_eV": 1.29, "gained_by_changes_of_spin_state_eV": 0.01, "drift_of_the_total_energy_%_of_the_kick": 0.6}], "the_slowest_flight_that_left": {"about": "In r²SCAN, after the kick of 6.265 eV. The rise, the kinetic energy and the pull are along the normal, for the centre of mass of the kicked atoms with any ligands that hung on them, less any that have broken away. Their moment is that within the PAW spheres, which hold only part of it.", "columns": ["fs", "rise_Å", "kinetic_energy_eV", "the_cell's_potential_energy_eV", "pull_back_eV_per_Å", "moment_μB"], "rows": [[6.52, 0.53, 4.46, 1.71, 4.8, 0.71], [14.66, 1.04, 2.38, 3.39, 3.18, 1.0], [25.04, 1.51, 1.16, 4.21, 1.73, 1.27], [42.28, 2.03, 0.54, 4.78, 0.75, 1.42], [65.24, 2.53, 0.29, 5.25, 0.33, 1.49], [93.94, 3.01, 0.2, 5.47, 0.03, 1.53]], "hardest_pull_eV_per_Å": 4.85, "at_a_rise_of_Å": 0.36, "as_O_comes_clear": {"angle_from_the_normal_deg": 59, "kinetic_energy_of_its_sideways_motion_eV": 0.56, "kinetic_energy_of_the_slab_eV": 0.11, "largest_move_of_an_atom_of_the_slab_Å": 0.43}}, "least_energy_of_a_particle_that_could_give_the_kick": {"about": "By the kinematics of one elastic head-on collision, from the r²SCAN threshold. They hold only for one direct hit from behind the atom, as by an electron that has crossed a thin foil, and aren't thresholds for a plasma's ions.", "an_ion_eV": {"He": 9.53, "Ne": 6.18, "Ar": 7.47, "Kr": 11.3, "Xe": 15.8}, "an_electron_keV": 42.7}, "tests_of_the_method": {"The frozen removal energy in r²SCAN on a shifted 4×4 mesh": {"eV": 4.88, "difference_eV": 0.0, "difference_%": 0.0}, "The frozen removal energy in r²SCAN with harder or semicore PAW files at 600 eV": {"eV": 5.0, "difference_eV": 0.12, "difference_%": 2.5}}, "structure": {"about": "In Å, with atoms counted from 0.", "cell": [[9.343, 0.0, 0.0], [-4.671, 8.091, 0.0], [0.0, 0.0, 26.4]], "symbols": ["Ru", "Ru", "Ru", "Ru", "Ru", "Ru", "Ru", "Ru", "Ru", "Ru", "Ru", "Ru", "Ru", "Ru", "Ru", "Ru", "Ru", "Ru", "Ru", "Ru", "Ru", "Ru", "Ru", "Ru", "Ru", "Ru", "Ru", "Ru", "Ru", "Ru", "Ru", "Ru", "Ru", "Ru", "Ru", "Ru", "Ru", "Ru", "Ru", "Ru", "Ru", "Ru", "O", "O", "O", "Ru", "Ru", "Ru", "Ru", "Ru", "Ru", "Ru", "Ru", "Ru", "Ru", "Ru", "Ru", "Ru", "Ru", "Ru", "Ru", "Ru", "Ru", "O", "O", "O", "O", "O", "O", "O", "O", "O", "O", "O", "O", "O", "O", "O"], "positions": [[-1.557, 5.394, 2.0], [3.114, 0.0, 2.0], [0.779, 1.348, 2.0], [0.779, 4.045, 2.0], [0.779, 6.742, 2.0], [3.114, 2.697, 2.0], [3.114, 5.394, 2.0], [7.786, 0.0, 2.0], [5.45, 1.348, 2.0], [5.45, 4.045, 2.0], [-3.893, 6.742, 2.0], [-1.557, 2.697, 2.0], [-0.779, 4.045, 4.126], [-0.779, 6.742, 4.126], [1.557, 0.0, 4.126], [1.557, 2.697, 4.126], [1.557, 5.394, 4.126], [3.893, 1.348, 4.126], [3.893, 4.045, 4.126], [3.893, 6.742, 4.126], [6.228, 0.0, 4.126], [6.228, 2.697, 4.126], [-3.114, 5.394, 4.126], [-0.779, 1.348, 4.126], [-1.558, 5.402, 6.26], [3.126, 0.008, 6.224], [0.762, 6.723, 6.252], [3.112, 5.375, 6.256], [7.776, -0.01, 6.223], [-3.892, 6.758, 6.251], [-0.776, 4.057, 8.429], [-0.73, 6.689, 8.391], [1.501, 5.436, 8.447], [3.938, 4.096, 8.395], [3.898, 6.736, 8.432], [-3.17, 5.352, 8.441], [-2.442, 6.732, 10.83], [1.77, 1.347, 13.317], [-0.088, 8.219, 12.974], [2.224, 6.74, 10.615], [6.867, 1.348, 10.508], [-4.782, 8.124, 10.611], [6.05, 0.037, 11.695], [-0.804, 6.737, 11.91], [1.458, 5.467, 11.922], [0.785, 1.347, 6.272], [5.451, -4.064, 6.252], [3.126, 2.682, 6.222], [5.449, 1.345, 6.238], [10.104, -4.029, 6.251], [-1.569, 2.697, 6.221], [1.453, -0.018, 8.407], [1.456, 2.714, 8.412], [4.0, 1.352, 8.368], [6.268, -0.002, 8.342], [6.271, 2.699, 8.341], [-0.761, 1.343, 8.418], [-0.111, 2.667, 10.614], [4.628, -2.671, 10.649], [2.226, 4.056, 10.832], [4.582, 2.57, 12.971], [9.296, -2.719, 10.648], [-2.448, 4.051, 10.611], [8.536, -4.04, 11.907], [1.331, 2.677, 11.954], [3.781, -4.047, 11.816], [2.969, 2.668, 13.956], [3.11, 2.701, 9.563], [-1.56, 8.081, 9.551], [5.458, 1.351, 14.158], [0.538, 1.348, 14.431], [-3.334, 8.117, 11.948], [3.784, 6.748, 11.818], [2.97, 0.028, 13.958], [-5.638, 9.44, 11.794], [6.049, 2.661, 11.69], [6.127, 5.323, 11.918], [3.602, 1.348, 11.866]], "held_atoms": [0, 1, 2, 3, 4, 5, 6, 7, 8, 9, 10, 11, 12, 13, 14, 15, 16, 17, 18, 19, 20, 21, 22, 23], "kicked_atoms": [70], "direction_of_the_kick": [0, 0, 1], "moves_of_over_0.2_Å_by_the_end_of_the_trial_at_6.265_eV": {"Ru 37": [-0.02, 0.0, 0.43], "O 70": [2.28, 0.0, 3.01], "O 77": [0.17, 0.0, -0.13]}}, "run_times": ["r²SCAN relaxation in VASP (78 atoms): 4,644 s on 32 vCPUs (AMD EPYC).", "single point in VASP (r²SCAN), 8 runs (77 to 78 atoms): 885 to 7,841 s each on 32 vCPUs (AMD EPYC, Intel Xeon).", "single points of a free atom or molecule in VASP, in several spin states (r²SCAN), 2 runs (1 atoms): 37 to 46 s each on 16 vCPUs (AMD EPYC).", "a leg of a r²SCAN trajectory in VASP, 14 runs (78 atoms): 3,893 to 18,208 s each on 32 vCPUs (AMD EPYC, Intel Xeon).", "single points in VASP (r²SCAN, r²SCAN+rVV10, PBEsol, RPBE), 2 runs (77 to 78 atoms): 1,010 to 1,610 s each on 32 vCPUs (AMD EPYC).", "single points of a free atom or molecule in VASP, in several spin states (r²SCAN, r²SCAN+rVV10, PBEsol, RPBE) (1 atoms): 45 s on 16 vCPUs (AMD EPYC).", "r²SCAN single point in VASP, with Bader's charges by critic2 (78 atoms): 1,413 s on 32 vCPUs (AMD EPYC)."]}